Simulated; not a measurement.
{"material": "β-Al₀.₇₅Ga₁.₂₅O₃/β-Al₀.₂₅Ga₁.₇₅O₃ on β-Ga₂O₃(−201)", "family": "junctions of β-Ga₂O₃'s alloys", "design": {"substrate": "beta-Ga2O3", "face": "-201", "first": "beta-Al0.75Ga1.25O3", "second": "beta-Al0.25Ga1.75O3"}, "junction": "β-Al₀.₇₅Ga₁.₂₅O₃/β-Al₀.₂₅Ga₁.₇₅O₃ on β-Ga₂O₃(−201)", "structure": "β-gallia", "substrate": "β-Ga₂O₃", "face": "(−201)", "method": {"program": "dft", "version": "0.2.0 for most permittivities and relaxations of superlattices", "settings": "PAW at 520 eV. Each layer is relaxed in r²SCAN as a strained bulk crystal. Its band edges are those of a dielectric-dependent hybrid, which is PBE0 with its share of exact exchange set once to the inverse of the layer's electronic permittivity in r²SCAN. r²SCAN adds the shifts from a finer k-mesh and from spin–orbit coupling. The potentials at the atoms of an r²SCAN superlattice line up the two layers, whose middles are held while the interfaces relax, and the barriers are the mean of its two interfaces'."}, "check_against_measurements": {"summary": "The barrier for electrons was compared with 10 measured junctions of β-(Al,Ga)₂O₃ on β-Ga₂O₃ (Bhuiyan et al., 2020, 2021 and 2023; Wakabayashi et al., 2018), each a valence offset from photoemission plus measured gaps, with up to 52% Al, which was rounded to eighths. Its mean error was 0.07 eV in a value and 0.12 eV in a change between two junctions, but nine of the ten come from one laboratory and are uncertain by 0.15 to 0.2 eV, and four are on (100), which isn't offered here since its calculated value depends by up to 0.2 eV on where the alloy's cell is cut. The barrier for holes, on which the type of alignment rests, failed its check, and the face's effect, alloys with In or more Al, other substrates and the gaps are unchecked.", "properties": {"barrier for electrons": {"bar": "met", "least_change_taken_as_resolved": "0.2 eV"}}, "failed": {"barrier for holes": "an error in a change of 0.133 eV, against a bar of 0.06 and 0.125 for predicting no change"}}, "warnings": "An alloy is one small ordered cell, the interfaces are undoped, and the atoms don't vibrate. Whether a layer could be grown, or would relax its strain, separate or take another structure, is untested.", "definitions": "The barrier for electrons is the second layer's conduction edge less the first's, and that for holes is the first's valence edge less the second's. Of the four methods, the last is the result, and the only one that the check against measurements speaks of. The substrate only sets the lattice in the plane. Strain is positive under tension, against a lattice that in an alloy is interpolated linearly between calculated ones.", "barriers_from_the_first_layer_into_the_second_eV": {"r²SCAN": {"electrons": -0.364, "holes": 0.039}, "HSE06": {"electrons": -0.339, "holes": 0.027}, "dielectric-dependent hybrid": {"electrons": -0.402, "holes": -0.083}, "that hybrid with spin–orbit coupling": {"electrons": -0.402, "holes": -0.083}}, "calculated_alignment": "between straddling and staggered, as one barrier is under 0.1 eV", "layers": [{"material": "β-Al₀.₇₅Ga₁.₂₅O₃", "is_an_ordered_model_of_an_alloy": true, "strains_along_the_cell_vectors_in_the_plane_percent": [1.42, 1.6], "principal_strains_in_the_plane_percent": [1.42, 1.6], "strain_along_the_growth_percent": -1.12, "mean_bonds_A": {"Al–O": 1.952, "Ga–O": 2.003, "Ga–O in tetrahedra": 1.851}, "electronic_permittivity_r2scan": 3.48, "share_of_exact_exchange": 0.288, "orbitals_of_the_edges_r2scan": {"valence": {"O 2p": 0.984, "Ga 3d": 0.01}, "conduction": {"O 2s": 0.306, "O 2p": 0.051, "Al 3s": 0.138, "Ga 4s": 0.497, "Ga 4p": 0.007}}, "gap_eV": {"r²SCAN": 3.48, "HSE06": 4.606, "dielectric-dependent hybrid": 5.731, "that hybrid with spin–orbit coupling": 5.731}, "structure_before_relaxing_A": {"symbols": ["O", "O", "O", "O", "O", "O", "O", "O", "O", "O", "O", "O", "Al", "Al", "Al", "Ga", "Ga", "Ga", "Ga", "Ga"], "cell": [[14.736743, 0.0, 0.0], [0.0, 3.039, 0.0], [3.354943, 0.0, 4.591424]], "positions": [[3.277479, 0.0, 0.996339], [10.645851, 1.5195, 0.996339], [13.043268, 0.0, 1.010113], [5.674897, 1.5195, 1.010113], [8.198485, 0.0, 1.216727], [15.566856, 1.5195, 1.216727], [9.893202, 0.0, 3.374697], [2.52483, 1.5195, 3.374697], [5.048419, 0.0, 3.581311], [12.41679, 1.5195, 3.581311], [14.814208, 0.0, 3.595085], [7.445836, 1.5195, 3.595085], [5.030622, 0.0, 0.027549], [12.398994, 1.5195, 0.027549], [13.061064, 0.0, 4.563876], [5.692693, 1.5195, 4.563876], [14.70209, 0.0, 1.767698], [7.333718, 1.5195, 1.767698], [3.389597, 0.0, 2.823726], [10.757969, 1.5195, 2.823726]]}, "structure_after_relaxing_A": {"symbols": ["O", "O", "O", "O", "O", "O", "O", "O", "O", "O", "O", "O", "Al", "Al", "Al", "Ga", "Ga", "Ga", "Ga", "Ga"], "cell": [[14.736743, 0.0, 0.0], [0.0, 3.039, 0.0], [3.445136, 0.0, 4.581232]], "positions": [[3.366894, 0.0, 0.989491], [10.685802, 1.5195, 0.977762], [13.026165, -0.0, 0.95332], [5.727219, 1.5195, 0.944212], [8.285823, -0.0, 1.168453], [15.57376, 1.5195, 1.206812], [9.942238, 0.0, 3.404323], [2.515341, 1.5195, 3.410379], [5.099283, 0.0, 3.573707], [12.503908, 1.5195, 3.625281], [14.843493, 0.0, 3.618085], [7.559053, 1.5195, 3.590447], [5.052019, 0.0, 0.01432], [12.354915, 1.5195, 0.018298], [13.170861, 0.0, 4.571819], [5.798531, 1.5195, 4.563366], [14.681985, -0.0, 1.752213], [7.394393, 1.5195, 1.723624], [3.406225, 0.0, 2.856964], [10.83089, 1.5195, 2.849446]]}}, {"material": "β-Al₀.₂₅Ga₁.₇₅O₃", "is_an_ordered_model_of_an_alloy": true, "strains_along_the_cell_vectors_in_the_plane_percent": [0.47, 0.53], "principal_strains_in_the_plane_percent": [0.47, 0.53], "strain_along_the_growth_percent": -0.39, "mean_bonds_A": {"Al–O": 1.949, "Ga–O": 1.999, "Ga–O in tetrahedra": 1.846}, "electronic_permittivity_r2scan": 3.67, "share_of_exact_exchange": 0.272, "orbitals_of_the_edges_r2scan": {"valence": {"O 2p": 0.984, "Ga 3d": 0.011}, "conduction": {"O 2s": 0.313, "O 2p": 0.026, "Al 3s": 0.04, "Ga 4s": 0.609, "Ga 4p": 0.011}}, "gap_eV": {"r²SCAN": 3.155, "HSE06": 4.294, "dielectric-dependent hybrid": 5.246, "that hybrid with spin–orbit coupling": 5.247}, "structure_before_relaxing_A": {"symbols": ["O", "O", "O", "O", "O", "O", "O", "O", "O", "O", "O", "O", "Al", "Ga", "Ga", "Ga", "Ga", "Ga", "Ga", "Ga"], "cell": [[14.736743, 0.0, 0.0], [0.0, 3.039, 0.0], [3.402257, 0.0, 4.657351]], "positions": [[3.287746, 0.0, 1.010645], [10.656118, 1.5195, 1.010645], [13.053677, 0.0, 1.024617], [5.685306, 1.5195, 1.024617], [8.211023, 0.0, 1.234198], [15.579395, 1.5195, 1.234198], [9.927978, 0.0, 3.423153], [2.559606, 1.5195, 3.423153], [5.085323, 0.0, 3.632734], [12.453695, 1.5195, 3.632734], [14.851254, 0.0, 3.646706], [7.482883, 1.5195, 3.646706], [5.030906, 0.0, 0.027944], [12.399278, 1.5195, 0.027944], [13.108094, 0.0, 4.629407], [5.739723, 1.5195, 4.629407], [14.720306, 0.0, 1.79308], [7.351934, 1.5195, 1.79308], [3.418695, 0.0, 2.864271], [10.787067, 1.5195, 2.864271]]}, "structure_after_relaxing_A": {"symbols": ["O", "O", "O", "O", "O", "O", "O", "O", "O", "O", "O", "O", "Al", "Ga", "Ga", "Ga", "Ga", "Ga", "Ga", "Ga"], "cell": [[14.736743, 0.0, 0.0], [0.0, 3.039, 0.0], [3.432962, 0.0, 4.652883]], "positions": [[3.368711, 0.0, 0.991434], [10.654506, 1.5195, 1.024085], [13.08203, 0.0, 1.016661], [5.683119, 1.5195, 0.95898], [8.193188, -0.0, 1.232656], [15.615507, 1.5195, 1.220274], [9.892253, -0.0, 3.465422], [2.59702, 1.5195, 3.422], [5.134823, 0.0, 3.61963], [12.437249, 1.5195, 3.636368], [14.863628, -0.0, 3.646356], [7.541167, 1.5195, 3.656634], [5.032664, 0.0, 0.010195], [12.402279, 1.5195, 0.020639], [13.109894, -0.0, 4.644942], [5.801501, 1.5195, 4.635885], [14.74413, 0.0, 1.785835], [7.320147, 1.5195, 1.794078], [3.464988, 0.0, 2.856293], [10.758251, 1.5195, 2.89046]]}}], "superlattice": {"thicknesses_A": {"β-Al₀.₂₅Ga₁.₇₅O₃": 14.0, "β-Al₀.₇₅Ga₁.₂₅O₃": 13.7}, "atoms_held": [1, 4, 7, 10, 13, 16, 19, 22, 25, 28, 31, 34, 37, 40, 43, 46, 49, 52, 55, 58, 61, 64, 67, 70, 73, 76, 79, 82, 85, 88, 91, 94, 97, 100, 103, 106, 109, 112, 115, 118], "structure_before_relaxing_A": {"symbols": ["O", "O", "O", "O", "O", "O", "O", "O", "O", "O", "O", "O", "O", "O", "O", "O", "O", "O", "O", "O", "O", "O", "O", "O", "O", "O", "O", "O", "O", "O", "O", "O", "O", "O", "O", "O", "Al", "Al", "Al", "Ga", "Ga", "Ga", "Ga", "Ga", "Ga", "Ga", "Ga", "Ga", "Ga", "Ga", "Ga", "Ga", "Ga", "Ga", "Ga", "Ga", "Ga", "Ga", "Ga", "Ga", "O", "O", "O", "O", "O", "O", "O", "O", "O", "O", "O", "O", "O", "O", "O", "O", "O", "O", "O", "O", "O", "O", "O", "O", "O", "O", "O", "O", "O", "O", "O", "O", "O", "O", "O", "O", "Al", "Al", "Al", "Al", "Al", "Al", "Al", "Al", "Al", "Ga", "Ga", "Ga", "Ga", "Ga", "Ga", "Ga", "Ga", "Ga", "Ga", "Ga", "Ga", "Ga", "Ga", "Ga"], "cell": [[14.736743, 0.0, 0.0], [0.0, 3.039, 0.0], [5.897551, 0.0, 27.702345]], "positions": [[3.368711, 0.0, 0.991434], [6.801673, 0.0, 5.644317], [10.234635, 0.0, 10.2972], [10.654506, 1.5195, 1.024085], [14.087468, 1.5195, 5.676968], [2.783687, 1.5195, 10.329851], [13.08203, 0.0, 1.016661], [1.778249, 0.0, 5.669544], [5.211211, 0.0, 10.322427], [5.683119, 1.5195, 0.95898], [9.116081, 1.5195, 5.611863], [12.549043, 1.5195, 10.264746], [8.193188, 0.0, 1.232656], [11.62615, 0.0, 5.885539], [15.059112, 0.0, 10.538422], [0.878764, 1.5195, 1.220274], [4.311726, 1.5195, 5.873157], [7.744688, 1.5195, 10.52604], [9.892253, 0.0, 3.465422], [13.325215, 0.0, 8.118305], [16.758177, 0.0, 12.771188], [2.59702, 1.5195, 3.422], [6.029982, 1.5195, 8.074883], [9.462944, 1.5195, 12.727766], [5.134823, 0.0, 3.61963], [8.567785, 0.0, 8.272513], [12.000747, 0.0, 12.925396], [12.437249, 1.5195, 3.636368], [15.870211, 1.5195, 8.289251], [4.56643, 1.5195, 12.942134], [14.863628, 0.0, 3.646356], [3.559847, 0.0, 8.299239], [6.992809, 0.0, 12.952122], [7.541167, 1.5195, 3.656634], [10.974129, 1.5195, 8.309517], [14.407091, 1.5195, 12.9624], [5.032664, 0.0, 0.010195], [8.465626, 0.0, 4.663078], [11.898588, 0.0, 9.315961], [12.402279, 1.5195, 0.020639], [1.098498, 1.5195, 4.673522], [4.53146, 1.5195, 9.326405], [13.109894, 0.0, 4.644942], [16.542856, 0.0, 9.297825], [5.239075, 0.0, 13.950708], [5.801501, 1.5195, 4.635885], [9.234463, 1.5195, 9.288768], [12.667425, 1.5195, 13.941651], [14.74413, 0.0, 1.785835], [3.440349, 0.0, 6.438718], [6.873311, 0.0, 11.091601], [7.320147, 1.5195, 1.794078], [10.753109, 1.5195, 6.446961], [14.186071, 1.5195, 11.099844], [3.464988, 0.0, 2.856293], [6.89795, 0.0, 7.509176], [10.330912, 0.0, 12.162059], [10.758251, 1.5195, 2.89046], [14.191213, 1.5195, 7.543343], [2.887432, 1.5195, 12.196226], [13.66578, 0.0, 14.94814], [17.110916, 0.0, 19.529372], [5.819309, 0.0, 24.110604], [6.247945, 1.5195, 14.936411], [9.693081, 1.5195, 19.517643], [13.138217, 1.5195, 24.098875], [8.588308, 0.0, 14.911969], [12.033444, 0.0, 19.493201], [15.47858, 0.0, 24.074433], [16.026105, 1.5195, 14.902861], [4.734498, 1.5195, 19.484093], [8.179634, 1.5195, 24.065325], [3.847966, 0.0, 15.127102], [7.293102, 0.0, 19.708334], [10.738238, 0.0, 24.289566], [11.135903, 1.5195, 15.165461], [14.581039, 1.5195, 19.746693], [18.026175, 1.5195, 24.327925], [5.504381, 0.0, 17.362972], [8.949517, 0.0, 21.944204], [12.394653, 0.0, 26.525436], [12.814227, 1.5195, 17.369028], [16.259363, 1.5195, 21.95026], [19.704499, 1.5195, 26.531492], [15.398169, 0.0, 17.532356], [18.843305, 0.0, 22.113588], [7.551698, 0.0, 26.69482], [8.066051, 1.5195, 17.58393], [11.511187, 1.5195, 22.165162], [14.956323, 1.5195, 26.746394], [10.405636, 0.0, 17.576734], [13.850772, 0.0, 22.157966], [17.295908, 0.0, 26.739198], [17.857939, 1.5195, 17.549096], [6.566332, 1.5195, 22.130328], [10.011468, 1.5195, 26.71156], [15.350905, 0.0, 13.972969], [4.059298, 0.0, 18.554201], [7.504434, 0.0, 23.135433], [7.917058, 1.5195, 13.976947], [11.362194, 1.5195, 18.558179], [14.80733, 1.5195, 23.139411], [8.733004, 0.0, 18.530468], [12.17814, 0.0, 23.1117], [15.623276, 0.0, 27.692932], [16.097417, 1.5195, 18.522015], [19.542553, 1.5195, 23.103247], [8.250946, 1.5195, 27.684479], [10.244128, 0.0, 15.710862], [13.689264, 0.0, 20.292094], [17.1344, 0.0, 24.873326], [17.693279, 1.5195, 15.682273], [6.401672, 1.5195, 20.263505], [9.846808, 1.5195, 24.844737], [13.705111, 0.0, 16.815613], [17.150247, 0.0, 21.396845], [5.85864, 0.0, 25.978077], [6.393033, 1.5195, 16.808095], [9.838169, 1.5195, 21.389327], [13.283305, 1.5195, 25.970559]]}, "structure_after_relaxing_A": {"symbols": ["O", "O", "O", "O", "O", "O", "O", "O", "O", "O", "O", "O", "O", "O", "O", "O", "O", "O", "O", "O", "O", "O", "O", "O", "O", "O", "O", "O", "O", "O", "O", "O", "O", "O", "O", "O", "Al", "Al", "Al", "Ga", "Ga", "Ga", "Ga", "Ga", "Ga", "Ga", "Ga", "Ga", "Ga", "Ga", "Ga", "Ga", "Ga", "Ga", "Ga", "Ga", "Ga", "Ga", "Ga", "Ga", "O", "O", "O", "O", "O", "O", "O", "O", "O", "O", "O", "O", "O", "O", "O", "O", "O", "O", "O", "O", "O", "O", "O", "O", "O", "O", "O", "O", "O", "O", "O", "O", "O", "O", "O", "O", "Al", "Al", "Al", "Al", "Al", "Al", "Al", "Al", "Al", "Ga", "Ga", "Ga", "Ga", "Ga", "Ga", "Ga", "Ga", "Ga", "Ga", "Ga", "Ga", "Ga", "Ga", "Ga"], "cell": [[14.736743, 0.0, 0.0], [0.0, 3.039, 0.0], [5.897551, 0.0, 27.702345]], "positions": [[3.383432, -0.0, 0.997379], [6.801673, 0.0, 5.644317], [10.228486, -0.0, 10.306596], [10.603272, 1.5195, 1.028297], [14.087468, 1.5195, 5.676968], [2.786044, 1.5195, 10.328018], [13.050043, -0.0, 1.039844], [1.778249, 0.0, 5.669544], [5.212677, 0.0, 10.322138], [5.715231, 1.5195, 0.967163], [9.116081, 1.5195, 5.611863], [12.549345, 1.5195, 10.261859], [8.247086, 0.0, 1.212617], [11.62615, 0.0, 5.885539], [15.060476, -0.0, 10.53846], [0.868025, 1.5195, 1.227017], [4.311726, 1.5195, 5.873157], [7.741933, 1.5195, 10.515657], [9.89424, -0.0, 3.47412], [13.325215, 0.0, 8.118305], [16.766656, 0.0, 12.7648], [2.595173, 1.5195, 3.421672], [6.029982, 1.5195, 8.074883], [9.409338, 1.5195, 12.745978], [5.133714, -0.0, 3.624767], [8.567785, 0.0, 8.272513], [11.967939, 0.0, 12.920317], [12.435339, 1.5195, 3.635915], [15.870211, 1.5195, 8.289251], [4.597979, 1.5195, 12.917071], [14.860951, -0.0, 3.648545], [3.559847, 0.0, 8.299239], [7.044585, 0.0, 12.945687], [7.546534, 1.5195, 3.648233], [10.974129, 1.5195, 8.309517], [14.394581, 1.5195, 12.95812], [5.055841, -0.0, 0.022806], [8.465626, 0.0, 4.663078], [11.897538, -0.0, 9.319031], [12.357647, 1.5195, 0.048472], [1.098498, 1.5195, 4.673522], [4.532542, 1.5195, 9.325244], [13.108871, -0.0, 4.645482], [16.542856, 0.0, 9.297825], [5.284438, 0.0, 13.920595], [5.802933, 1.5195, 4.632684], [9.234463, 1.5195, 9.288768], [12.646564, 1.5195, 13.929599], [14.727955, -0.0, 1.788816], [3.440349, 0.0, 6.438718], [6.876465, 0.0, 11.087742], [7.366394, 1.5195, 1.779892], [10.753109, 1.5195, 6.446961], [14.185803, 1.5195, 11.093633], [3.465568, -0.0, 2.863306], [6.89795, 0.0, 7.509176], [10.286628, -0.0, 12.175328], [10.754673, 1.5195, 2.892972], [14.191213, 1.5195, 7.543343], [2.902626, 1.5195, 12.193219], [13.65183, 0.0, 14.942793], [17.110916, 0.0, 19.529372], [5.825779, 0.0, 24.101142], [6.30293, 1.5195, 14.93049], [9.693081, 1.5195, 19.517643], [13.135942, 1.5195, 24.10073], [8.62652, 0.0, 14.88494], [12.033444, 0.0, 19.493201], [15.477614, -0.0, 24.074886], [15.992785, 1.5195, 14.894626], [4.734498, 1.5195, 19.484093], [8.179498, 1.5195, 24.067158], [3.791058, -0.0, 15.146248], [7.293102, 0.0, 19.708334], [10.7367, 0.0, 24.289068], [11.150297, 1.5195, 15.160235], [14.581039, 1.5195, 19.746693], [18.028873, 1.5195, 24.339004], [5.502661, 0.0, 17.353228], [8.949517, 0.0, 21.944204], [12.383043, -0.0, 26.530935], [12.81666, 1.5195, 17.370069], [16.259363, 1.5195, 21.95026], [19.762092, 1.5195, 26.513662], [15.399528, 0.0, 17.528351], [18.843305, 0.0, 22.113588], [7.586189, -0.0, 26.700444], [8.068017, 1.5195, 17.583692], [11.511187, 1.5195, 22.165162], [14.919561, 1.5195, 26.774671], [10.408492, 0.0, 17.574675], [13.850772, 0.0, 22.157966], [17.241793, -0.0, 26.746427], [17.852013, 1.5195, 17.557343], [6.566332, 1.5195, 22.130328], [10.022864, 1.5195, 26.715675], [15.326462, 0.0, 13.960328], [4.059298, 0.0, 18.554201], [7.505696, 0.0, 23.131686], [7.966056, 1.5195, 13.947486], [11.362194, 1.5195, 18.558179], [14.806613, 1.5195, 23.141116], [8.733582, 0.0, 18.529453], [12.17814, 0.0, 23.1117], [15.574722, -0.0, 27.723923], [16.095762, 1.5195, 18.526127], [19.542553, 1.5195, 23.103247], [8.273281, 1.5195, 27.697382], [10.263138, 0.0, 15.707699], [13.689264, 0.0, 20.292094], [17.131179, -0.0, 24.878798], [17.645318, 1.5195, 15.696436], [6.401672, 1.5195, 20.263505], [9.847112, 1.5195, 24.850407], [13.705061, 0.0, 16.809329], [17.150247, 0.0, 21.396845], [5.905801, 0.0, 25.964596], [6.397062, 1.5195, 16.80353], [9.838169, 1.5195, 21.389327], [13.265519, 1.5195, 25.974053]]}}, "run_times": ["r²SCAN relaxation of a strained layer in the DFT code, 2 runs (20 atoms): 32 to 46 s each on 16 vCPUs (AMD EPYC, Intel Xeon).", "r²SCAN bands and permittivity of a strained layer in the DFT code, 2 runs (20 atoms): 166 to 239 s each on 16 vCPUs (AMD EPYC).", "r²SCAN, HSE06, dielectric-dependent hybrid and spin–orbit levels of a strained layer in the DFT code, 2 runs (20 atoms): 38 to 39 s each on 16 vCPUs (AMD EPYC).", "r²SCAN relaxation of the superlattice (120 atoms): 79 s on 16 vCPUs (Intel Xeon)."]}